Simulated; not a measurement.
{"formula": "Mg2TaN3", "space_group": "C2/m", "property": "point defect", "of": {"defect": "Ta on Mg's site", "site": ["Mg", "2d", 0, 0.5, 0.5]}, "method": {"name": "r²SCAN supercell at one k-point, searched from several starting structures in PBEsol, relaxed in VASP, given its energies by single points in our DFT code, corrected for its size, and set against HSE06's band edges", "program": "VASP 6.6.1 for the supercells' structures, with our DFT code for their energies, our DFT code for the band edges and the permittivity, and pydefect 0.10.1 for the correction", "known_error": "This sort of defect wasn't checked systematically, but donors' levels deeper than 0.1 eV were 0.4 eV from measured ones on average, and anion vacancies' 0.6 eV; formation energies were 0.5 eV off for Schottky and Frenkel pairs, nearly all in halides, and a like calculation of neutral oxygen vacancies was 0.8 eV off. All those tests but the oxygen vacancies' had VASP's energies for the supercells, and not our DFT code's. The cells weren't relaxed again in our DFT code, which would usually change the energies only slightly."}, "notes": ["Only the nearest neighbours are listed, so longer bonds may be left out.", "The remaining notes are on the crystal's structure and ground state.", "The gap in r²SCAN is typically 20 to 30% too narrow, by our tests."], "caution": "Some of these results are doubtful; see the notes after them.", "structure": {"cell": {"a": 5.35, "b": 9.251, "c": 5.351, "beta": 109.64}, "sites": [["Mg", "2a", 0, 0, 0], ["Mg", "2d", 0, 0.5, 0.5], ["Mg", "4g", 0, 0.3372, 0], ["Ta", "4h", 0, 0.168, 0.5], ["N", "4i", 0.2308, 0, 0.7377], ["N", "8j", 0.2479, 0.1743, 0.2672]], "relaxed_in": "r²SCAN", "starting_structure": "a guess, made by putting other elements into another crystal's structure, and relaxing or resizing it with learned potentials"}, "values": {"host_band_gap_eV": 2.13, "stable_charges": [3, 2, 1, 0], "further_charges_may_be_stable": true, "transition_levels": [{"charges": "+3/+2", "above_valence_band_eV": 2.11, "below_conduction_band_eV": 0.02, "kind": "shallow donor"}, {"charges": "+2/+1", "above_valence_band_eV": 2.12, "below_conduction_band_eV": 0.01, "kind": "shallow donor"}, {"charges": "+1/0", "above_valence_band_eV": 2.13, "below_conduction_band_eV": 0.0, "kind": "shallow donor"}], "formation_energy_with_fermi_level_at_valence_band_top_eV": {"+3": -5.22, "+2": -3.1, "+1": -0.98, "0": 1.15}, "formation_energy_with_fermi_level_in_mid_gap_eV": -2.02, "growth_for_these_energies": {"favours_the_defect": "most", "chemical_potentials_from_elements_at_0_K_eV": {"Ta": -0.49, "Mg": 0.0}, "in_equilibrium_with": ["solid MgTa₂N₃ from the Materials Project"]}, "opposite_growth": {"chemical_potentials_from_elements_at_0_K_eV": {"Ta": -3.15, "Mg": -0.85}, "in_equilibrium_with": ["N₂ gas at 1000 K and 1 bar", "solid Mg₃N₂ from the Materials Project"], "adds_to_formation_energy_eV": 1.81}}, "ground_state": {"method": "r²SCAN", "program": "our DFT code", "energy_above_hull_meV_per_atom": 0, "magnetic_order": "none"}, "notes_on_the_results": {"notes": ["Charges from +3 to +1 were calculated, in a supercell of 96 atoms whose images lie 10.7 Å apart. There, at one mean-value k-point, away from Γ, VASP relaxed 13 defect structures with PBEsol, and then, with r²SCAN, the best at each charge that the defect held. A relaxation stops, often at its first step in the second functional, once it is predicted to gain under 4 meV more in the first or 8 meV in the second, and that gain is counted. One that runs out of steps may have up to 50 meV left. The size correction (after Kumagai and Oba) uses a static permittivity of 22 to 81 by axis. Of three sites it is on the one that is lowest at a charge of +3, by 0.02 and 0.09 eV in PBEsol. Its other charges were started only there, and on another site its levels may differ.", "Aligned by the mean electrostatic potential, HSE06's valence-band top lies 0.52 eV below r²SCAN's, and its conduction-band bottom 0.08 eV above r²SCAN's, whose gap is 1.54 eV with the supercell's settings. These values leave out spin–orbit coupling, which narrows the ground state's gap by 0.03 eV. Unless it is said below, a deep level stays put while those edges move, so its depth changes by that edge's shift.", "The formation energies and levels are from single points in our DFT code with r²SCAN, at the same k-point, on the structures that VASP relaxed: the perfect cell's and the defect's at charges of +3, +2 and +1. The elements' energies are our DFT code's too, as the chemical potentials are. The structures, the spins, the orbitals that decide which states count and the band masses are VASP's. So are r²SCAN's own gap and band edges above.", "The level (+3/+2) is shallow: no deeper state of its electron was found by a search that began in PBEsol, and a hydrogen-like model with a calculated band mass of 0.42 free-electron masses binds it by roughly 0.02 eV. The level (+2/+1) is shallow: no deeper state of its electron was found by a search that began in PBEsol, and a hydrogen-like model with a calculated band mass of 0.42 free-electron masses binds it by under 0.01 eV. The level (+1/0) is shallow: no supercell had that charge, and a hydrogen-like model with a calculated band mass of 0.42 free-electron masses binds it by under 0.01 eV.", "At a charge of +3, it has 6 N at 2.10 to 2.13 Å, where Mg had 6 N at 2.21 Å.", "Where Ta has a partly filled d or f shell, its levels are less sure, since r²SCAN misplaces such a shell. No run was made at a charge of 0, so a deeper state there isn't ruled out. No run was made at a negative charge, since the search stops where PBEsol shows no level of the defect's own for more electrons, so such a state isn't ruled out.", "N₂ is taken as no richer than at 1000 K and 1 bar, and all else is at 0 K. With the Fermi level less than 1.74 eV above the valence-band top its energy is below zero, so it would form until it had pushed the Fermi level back."]}, "run_times": {"this_property": ["Our DFT code, r²SCAN single point, 5 runs: from 6 s (12 atoms, 84 k-points) to 2.2 min (96 atoms, 1 k-point, spin-polarised, charged cell) on 4 vCPUs, summing to 6.3 min.", "Our DFT code, HSE06 single point with band energies (12 atoms, 84 k-points, bands at 2 k-points): 51 s on 16 vCPUs (AMD EPYC).", "Our DFT code, r²SCAN single point with band energies (12 atoms, 180 k-points, bands at 4 k-points): 6 s on 4 vCPUs (AMD EPYC).", "Our DFT code, r²SCAN DFPT Γ-point phonons, permittivity and Born charges with their ground state (12 atoms, 5×5×5 k-mesh, further k-points of its own for the field's response): 26 s on 16 vCPUs (AMD EPYC).", "pydefect, finite-size charge corrections, 17 runs: 2 to 4 s each on 4 vCPUs, summing to 50 s.", "Its runs, timed or not, include those on the perfect crystal, and any on an element, but not those behind its hull of competing phases."]}}